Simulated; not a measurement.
{"formula": "BaSbP", "space_group": "P2_1/m", "property": "optical response and colour of a metal", "method": {"name": "r²SCAN+rVV10", "program": "dft", "known_error": "In our tests on 21 metals, its reflectance near 633 nm missed the measured one by 4 percentage points in the median, but by 19 to 28 in copper, TiN and AuAl₂, and in an earlier test by 38 in VN."}, "notes": ["The spectrum is that of independent particles, without local fields or spin–orbit coupling. The free electrons' damping isn't calculated, but taken as 0.1 eV. The transitions between bands are smeared by 0.1 eV, and their lifetimes, which would smooth peaks and dips, are left out.", "The lowest plasmon is taken as the first energy at which ε₁ rises through zero with an ε₂ under 2, or under 5 if that zero is sharp. The strongest peak of energy loss can lie far higher. Over 8 eV ε₁ often grazes zero, so the plasmon can be many eV wide, and another zero could have counted. Its energy hasn't been tested against measurement."], "values": {"unscreened_plasma_energy_of_free_electrons_eV": 3.45, "least_unscreened_plasma_energy_over_polarisations_eV": 0.68, "polarisation_of_plasmon_and_onset": "in the direction in which the crystal conducts best", "lowest_plasmon_eV": 11.98, "interband_onset_eV": null, "reflectance_percent": {"450 nm": 42, "550 nm": 49, "633 nm": 52, "650 nm": 53}, "permittivity_at_633_nm": {"ε1": -3.9, "ε2": 12}, "interband_ε2": {"0.5 eV": 33, "0.75 eV": 17, "1 eV": 10, "1.25 eV": 11, "1.5 eV": 23, "2 eV": 11, "3 eV": 6.3, "5 eV": 7.0}, "plasmonic_quality_−ε1/ε2_at_633_nm": 0.33, "colour_CIELAB": {"L*": 75, "a*": 1, "b*": 8, "C*": 8}, "sunlight_absorbed_by_an_opaque_piece_percent": 52, "daylight_through_a_10_nm_film_percent": 40, "width_of_hyperbolic_range_eV": 0.22, "absorption_of_a_small_sphere_in_water_um2_per_um3": {"400 to 700 nm": 18, "700 to 1350 nm": 3.3}, "mean_interband_ε2_from_800_to_2500_nm": 16}, "structure": {"cell": {"a": 4.502, "b": 4.171, "c": 9.958, "beta": 101.8}, "sites": [["Ba", "2e", 0.0896, 0.25, 0.196], ["Sb", "2e", 0.7136, 0.25, 0.49], ["P", "2e", 0.4766, 0.25, 0.9457]], "relaxed_in": "r²SCAN+rVV10", "starting_structure": "a calculated one, made by putting other elements into a structure from the Materials Project or the Crystallography Open Database and relaxing it with the learned potential PET-OMat"}, "ground_state": {"method": "r²SCAN+rVV10", "program": "dft", "energy_above_hull_meV_per_atom": 37, "magnetic_order": "none"}, "notes_on_the_results": {"notes": ["A reflectance is a flat surface's at normal incidence, and the colour is that of its mirror reflection in daylight. They and ε are means over polarisations. The film is free-standing, and the sunlight is AM1.5G. The sphere is far smaller than the wavelength, and a value for a range is a mean over photon energy.", "The crystal is so anisotropic that the film is calculated from the whole tensor of ε, and not from its mean. The film's value is the daylight that passes through flat grains which are much wider than the wavelength, averaged over all their orientations, for unpolarised light that falls face on. A single crystal 10 nm thick would pass 28 to 52%, depending on its orientation. A film whose grains are far smaller than its thickness would pass 40%, by Bruggeman's effective medium. We haven't tested either model of the grains against a measured film, and grains of a size between them can give a value outside both.", "The free electrons' plasma energy is 3.45 eV (5.1 along b, 3.1 along a and 0.7 perpendicular to the ab plane). The plasmon is given for light polarised in the direction in which the crystal conducts best. That polarisation's ε₁ first rises through zero at 1.37 eV, but with an ε₂ of 24 that is too damped to count as a plasmon. The lowest zero that is sharp, or has little loss, is the plasmon at 11.98 eV.", "Up to 8 eV, the mean ε₂ of the transitions between bands has local peaks of 26 at 1.6 eV and 8.4 at 3.8 eV. For light polarised in the direction in which the crystal conducts best, the ε₂ of the transitions between bands is already over 1 at 0.3 eV, the lowest energy that is looked at, so no onset is given. A clear window, in which it stays under 1 just above the plasmon, is looked for only where the plasmon lies under 5 eV.", "At 633 nm, by axis, ε is −11 + 15i along b, −8.7 + 19i at 3° from a and 8.4 + 2.0i nearly perpendicular to the ab plane. Depending on the polarisation, the reflectance runs from 24 to 67%, a contrast of 43 points.", "The absorption of a small sphere of it in water has no strong, clear peak between 0.5 and 5 eV, but rises to 57 μm² per μm³ by 5 eV. The sphere's plasmon needs ε₁ near −3.5 and a small ε₂.", "From 0.49 eV to 0.71 eV the crystal is hyperbolic: ε₁ is negative for one polarisation and positive for another, and in both larger in size than ε₂. The loss matters least at 0.53 eV, where ε is −90 + 73i along b and 5.3 + 4.3i perpendicular to the ab plane. Its lower end is set by the positive ε₁, and just beyond it ε is 4.9 + 5.1i nearly perpendicular to the ab plane. Its upper end is set by the negative ε₁, and just beyond it ε is −46 + 47i along b."]}, "run_times": {"this_property": ["r²SCAN+rVV10 single point with independent-particle optics (6 atoms, 360 k-points, 180-point k-mesh for the optics, 91 bands, k·p interpolation between the k-points): 86 s on 4 vCPUs (AMD EPYC)."]}}